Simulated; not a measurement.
{"formula": "MnRhPdIn", "space_group": "I-4m2", "property": "plasma frequency and Fermi velocity", "method": {"name": "r²SCAN", "program": "The DFT code and BoltzTraP2 26.3.1", "known_error": "In our tests on 28 metals, its plasma frequencies missed the measured ones by 13% in the median and were mostly too high, most of all in the magnets Fe and FeSn, at 1.7 and 2.6 times the measured."}, "notes": ["BoltzTraP2 interpolated the bands from 165 irreducible k-points. The sums over the Fermi surface are at 300 K, without spin–orbit coupling. The plasma frequency is Drude's, unscreened. All electrons are taken to have one mean free path λ, which isn't calculated. Correlations that make electrons heavier are left out.", "These are the figures of the magnetic order that is given, and can change much with that order.", "The remaining notes are on the crystal's structure and ground state.", "r²SCAN can give a metal moments that are too large, or that the real one lacks, and can choose the wrong order."], "caution": "The crystal's structure or ground state is in some doubt; see the notes after the results.", "structure": {"cell": {"a": 4.258, "c": 6.901}, "sites": [["Mn", "2a", 0, 0, 0], ["Rh", "2c", 0, 0.5, 0.25], ["Pd", "2d", 0, 0.5, 0.75], ["In", "2b", 0, 0, 0.5]], "relaxed_in": "r²SCAN", "starting_structure": "a calculated one from the Alexandria database"}, "values": {"plasma_frequency_eV": 3.34, "rms_fermi_velocity_1e5_m_per_s": 6.51, "resistivity_times_mean_free_path_1e-16_ohm_m2": 29.5, "lowest_plasma_frequency_eV": 3.05, "highest_plasma_frequency_eV": 3.85, "resistivity_times_mean_free_path_along_best_axis_1e-16_ohm_m2": 22.8, "resistivity_times_mean_free_path_along_worst_axis_1e-16_ohm_m2": 34.5}, "ground_state": {"method": "r²SCAN", "program": "dft", "energy_above_hull_meV_per_atom": 0, "magnetic_order": "antiferromagnetic"}, "notes_on_the_results": {"notes": ["The plasma frequency is 3.05 eV in the ab plane and 3.85 along c, with a root mean square of 3.34. On their own k-mesh, these sums have 0.16 states per eV and atom at the Fermi level.", "The resistivity times λ is 34.5 × 10⁻¹⁶ Ω m² in the ab plane and 22.8 along c, with a harmonic mean of 29.5.", "The remaining notes are on the crystal's structure and ground state.", "The crystal's relaxation began in space group F-43m with 4 atoms in the primitive cell, and didn't keep that symmetry.", "Against the structure on which the magnetic orders were first compared, the lowest one's relaxation strains the crystal by up to 9.0%."]}, "run_times": {"this_property": ["r²SCAN single point with band energies, 3 runs (8 atoms, 1,728 k-points, spin-polarised): from 28 s (bands at 72 k-points) to 44 s (bands at 320 k-points) on 16 vCPUs, summing to 1.8 min.", "BoltzTraP2, band interpolation and Boltzmann transport, 2 runs (8 atoms, 16 bands): 11 s (72 irreducible k-points) and 12 s (165 irreducible k-points) on 4 vCPUs (AMD EPYC).", "Together these used 31 vCPU-minutes."]}}